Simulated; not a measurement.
{"formula": "C4H3ClO4", "space_group": "P2_1/c", "property": "electric field gradients and quadrupole couplings", "method": {"name": "r²SCAN+rVV10", "program": "dft", "known_error": "In our tests on 74 crystals, 83 quadrupole couplings of various elements lay typically 10% from the measured ones, and within 25% four times in five, though small ones can be far off."}, "notes": ["The gradients are for atoms at rest. Vzz is the tensor's principal value of largest size. A coupling is the size of eQVzz/h, for the isotope's tabulated quadrupole moment Q (Stone, IAEA, INDC(NDS)-0833, 2021). A site's number counts its element's sites in the structure's order.", "Our tests had no ²H. Where water or a CH₃, NH₃ or NH₄ group turns, a measured coupling is an average, and can be far smaller.", "The remaining notes are on the crystal's structure and ground state.", "In a crystal of molecules, the gap in r²SCAN+rVV10 was typically 35 to 45% narrower than by G₀W₀ in our tests."], "structure": {"cell": {"a": 7.571, "b": 4.903, "c": 15.285, "beta": 92.56}, "sites": [["C", "4e", 0.1302, 0.2155, 0.0662], ["C", "4e", 0.1312, 0.0427, 0.1336], ["C", "4e", 0.2933, 0.5389, 0.6881], ["C", "4e", 0.295, 0.1693, 0.5362], ["H", "4e", 0.0063, 0.2232, 0.534], ["H", "4e", 0.3874, 0.6143, 0.9637], ["H", "4e", 0.4576, 0.6648, 0.2059], ["O", "4e", 0.27, 0.5301, 0.9799], ["O", "4e", 0.3497, 0.7184, 0.1692], ["O", "4e", 0.3525, 0.1105, 0.2463], ["O", "4e", 0.4415, 0.2452, 0.0622], ["Cl", "4e", 0.0598, 0.0993, 0.8314]], "relaxed_in": "r²SCAN+rVV10", "starting_structure": "a measured one from the Crystallography Open Database"}, "values": {"sites": {"C1": {"Vzz_1e21_V_per_m2": 1.91, "asymmetry": 0.61}, "C2": {"Vzz_1e21_V_per_m2": -3.33, "asymmetry": 0.29}, "C3": {"Vzz_1e21_V_per_m2": 3.62, "asymmetry": 0.59}, "C4": {"Vzz_1e21_V_per_m2": 3.52, "asymmetry": 0.77}, "H1": {"Vzz_1e21_V_per_m2": 2.78, "asymmetry": 0.08, "isotope": "2H", "quadrupole_coupling_size_MHz": 0.192, "highest_NQR_line_MHz": 0.148}, "H2": {"Vzz_1e21_V_per_m2": 2.07, "asymmetry": 0.18, "isotope": "2H", "quadrupole_coupling_size_MHz": 0.143, "highest_NQR_line_MHz": 0.114}, "H3": {"Vzz_1e21_V_per_m2": 2.6, "asymmetry": 0.11, "isotope": "2H", "quadrupole_coupling_size_MHz": 0.18, "highest_NQR_line_MHz": 0.14}, "O1": {"Vzz_1e21_V_per_m2": 12.2, "asymmetry": 0.13, "isotope": "17O", "quadrupole_coupling_size_MHz": 7.56, "highest_NQR_line_MHz": 2.26}, "O2": {"Vzz_1e21_V_per_m2": 12.7, "asymmetry": 0.13, "isotope": "17O", "quadrupole_coupling_size_MHz": 7.87, "highest_NQR_line_MHz": 2.35}, "O3": {"Vzz_1e21_V_per_m2": -13.6, "asymmetry": 0.32, "isotope": "17O", "quadrupole_coupling_size_MHz": 8.42, "highest_NQR_line_MHz": 2.48}, "O4": {"Vzz_1e21_V_per_m2": -12.0, "asymmetry": 0.54, "isotope": "17O", "quadrupole_coupling_size_MHz": 7.42, "highest_NQR_line_MHz": 2.12}, "Cl": {"Vzz_1e21_V_per_m2": 36.4, "asymmetry": 0.2, "Vzz_axis": "towards a neighbouring C", "isotope": "35Cl", "quadrupole_coupling_size_MHz": 72.0, "highest_NQR_line_MHz": 36.2}}}, "ground_state": {"method": "r²SCAN+rVV10", "program": "dft", "energy_above_hull_meV_per_atom": 213, "magnetic_order": "none"}, "notes_on_the_results": {"notes": ["By Löwdin's projections, Cl's p orbital along the axis of Vzz holds 1.23 electrons, and the two across it 1.91 each on average. These counts move charge from anions to cations, so they compare only between sites with like neighbours, and to about 0.03 electron. In our tests such counts followed large changes of a gradient, but not always those of about 10%.", "The remaining notes are on the crystal's structure and ground state.", "Its volume ends 6% smaller than in the measured structure from which it began. The calculation leaves out thermal and zero-point expansion."]}, "run_times": {"this_property": ["r²SCAN+rVV10 single point with electric field gradients (48 atoms, 72 k-points): 18 s on 16 vCPUs (Intel Xeon).", "r²SCAN+rVV10 single point (48 atoms, 72 k-points): 35 s on 16 vCPUs (Intel Xeon).", "Together these used 14 vCPU-minutes."]}}